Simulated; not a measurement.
{"material": "amorphous Sc₀.₈Zr₀.₂O₀.₉₇N₀.₄₂ on 4H-SiC", "family": "amorphous insulators on GaN and silicon carbide", "design": {"channel": "4H-SiC", "host": "Sc", "guest": "Zr", "share": 0.2, "nitrogen": 0.3}, "what": "one periodic stack of amorphous Sc₀.₈Zr₀.₂O₀.₉₇N₀.₄₂ and 4H-SiC(0001), with two interfaces", "formula": "Sc36Zr9C120H24N22O51Si120", "method": "Quenched from the melt with the learned potential PET-MAD, and partly relaxed in r²SCAN with the channel's inner planes held. The barriers use this stack's line-up, HSE06 edges for the channel, and dielectric-dependent PBE0 edges for the vibrating glass. The channel is two mirrored halves, whose backs are capped with hydrogen and face each other across a gap.", "check_against_measurements": {"summary": "Barriers for holes were compared with 18 photoemission values from three groups, mostly of simple oxides on GaN. A change of insulator within one group's values was 0.63 eV off, against 1.03 eV for predicting no change, but among the metal oxides alone it was hardly better than predicting no change. Barriers for electrons failed the same check (1.6 eV off, no better than no change), and oxynitrides, the interface's own dipole and the other properties are unchecked.", "properties": {"barrier for holes": {"bar": "missed, with an error in a change of 0.63 eV, where 0.5 was allowed and predicting no change gives 1.03", "least_change_taken_as_resolved": "0.65 eV"}}, "failed": {"barrier for electrons": "an error in a change of 1.63 eV, against a bar of 0.50 and 1.60 for predicting no change"}}, "known_limit": "Against 12 measured cases on GaN and SiC, ten of this method's conduction edges were within about 0.8 eV, as often high as low. MgO's was about 3 eV too low, and that of an oxide of Al and Ti 1.5 eV too high. So a change in the barrier for electrons between insulators was no better than predicting none.", "caveats": ["By our own rule, a cell is partly crystallised if its cations' strongest Bragg peak is over half a perfect crystal's. Glassy ones have 0.15 to 0.4 of it, and some lie between.", "The hybrid's gaps of these glasses can miss those of real films by about 2 eV either way. Silica's is 9.9 eV against a measured 8.9 (Afanas'ev and Stesmans, 2000), and MgO's barriers on GaN are 2.3 eV for holes and 0.1 for electrons, against a measured 1.2 and 2.8 (Supardan and colleagues, 2019)."], "quench_ps": 13.8, "partly_crystallised": false, "strongest_bragg_peak_of_the_cations": 0.29, "barriers_ev": {"electrons": -0.057, "holes": 0.922}, "r2scan_gap_at_one_k_point_ev": 1.67, "largest_force_left_ev_angstrom": 0.104, "structure_from_learned_potential": {"lattice_angstrom": [[9.228, 5.328, 0.0], [-9.228, 5.328, 0.0], [0.0, 0.0, 46.392]], "sites_fractional": [["Si", 0.0021, 0.5018, 0.5908], ["Si", 0.1687, 0.8348, 0.5905], ["Si", 0.0038, 0.0015, 0.5898], ["Si", 0.1698, 0.3341, 0.5921], ["Si", 0.335, 0.667, 0.5917], ["Si", 0.334, 0.1671, 0.5919], ["Si", 0.499, 0.5018, 0.5904], ["Si", 0.6658, 0.8336, 0.5895], ["Si", 0.5023, 0.0015, 0.5916], ["Si", 0.6693, 0.3345, 0.5904], ["Si", 0.8348, 0.6665, 0.5914], ["Si", 0.8342, 0.1692, 0.5904], ["C", 0.168, 0.6682, 0.5776], ["C", 0.3346, 0.0008, 0.5775], ["C", 0.1686, 0.1678, 0.5772], ["C", 0.3336, 0.5007, 0.5771], ["C", 0.5001, 0.8342, 0.5769], ["C", 0.5018, 0.3347, 0.5778], ["C", 0.6687, 0.667, 0.5776], ["C", 0.8355, 0.0011, 0.5772], ["C", 0.6673, 0.1683, 0.577], ["C", 0.8349, 0.501, 0.5775], ["C", 0.0007, 0.833, 0.5775], ["C", 0.0028, 0.3356, 0.5775], ["Si", 0.1671, 0.6669, 0.5367], ["Si", 0.3335, 0.0, 0.5368], ["Si", 0.1671, 0.1671, 0.5366], ["Si", 0.3331, 0.5, 0.5367], ["Si", 0.4996, 0.8334, 0.5365], ["Si", 0.5, 0.3332, 0.5368], ["Si", 0.6669, 0.6665, 0.5366], ["Si", 0.8337, 0.0004, 0.5364], ["Si", 0.6665, 0.167, 0.5365], ["Si", 0.8335, 0.5, 0.5365], ["Si", 0.0001, 0.8332, 0.5365], ["Si", 0.0008, 0.334, 0.5368], ["C", 0.1667, 0.5, 0.523], ["C", 0.3333, 0.8333, 0.523], ["C", 0.1667, 1.0, 0.523], ["C", 0.3333, 0.3333, 0.523], ["C", 0.5, 0.6667, 0.523], ["C", 0.5, 0.1667, 0.523], ["C", 0.6667, 0.5, 0.523], ["C", 0.8333, 0.8333, 0.523], ["C", 0.6667, 1.0, 0.523], ["C", 0.8333, 0.3333, 0.523], ["C", 0.0, 0.6667, 0.523], ["C", 0.0, 0.1667, 0.523], ["Si", 0.1667, 0.5, 0.4822], ["Si", 0.3333, 0.8333, 0.4822], ["Si", 0.1667, 1.0, 0.4822], ["Si", 0.3333, 0.3333, 0.4822], ["Si", 0.5, 0.6667, 0.4822], ["Si", 0.5, 0.1667, 0.4822], ["Si", 0.6667, 0.5, 0.4822], ["Si", 0.8333, 0.8333, 0.4822], ["Si", 0.6667, 1.0, 0.4822], ["Si", 0.8333, 0.3333, 0.4822], ["Si", 0.0, 0.6667, 0.4822], ["Si", 0.0, 0.1667, 0.4822], ["C", 0.1667, 0.6667, 0.4686], ["C", 0.3333, 0.0, 0.4686], ["C", 0.1667, 0.1667, 0.4686], ["C", 0.3333, 0.5, 0.4686], ["C", 0.5, 0.8333, 0.4686], ["C", 0.5, 0.3333, 0.4686], ["C", 0.6667, 0.6667, 0.4686], ["C", 0.8333, 0.0, 0.4686], ["C", 0.6667, 0.1667, 0.4686], ["C", 0.8333, 0.5, 0.4686], ["C", 0.0, 0.8333, 0.4686], ["C", 0.0, 0.3333, 0.4686], ["Si", 0.1667, 0.6667, 0.4279], ["Si", 0.3333, 0.0, 0.4279], ["Si", 0.1667, 0.1667, 0.4279], ["Si", 0.3333, 0.5, 0.4279], ["Si", 0.5, 0.8333, 0.4279], ["Si", 0.5, 0.3333, 0.4279], ["Si", 0.6667, 0.6667, 0.4279], ["Si", 0.8333, 0.0, 0.4279], ["Si", 0.6667, 0.1667, 0.4279], ["Si", 0.8333, 0.5, 0.4279], ["Si", 0.0, 0.8333, 0.4279], ["Si", 0.0, 0.3333, 0.4279], ["C", 1.0, 0.5, 0.4144], ["C", 0.1667, 0.8333, 0.4144], ["C", 0.0, 0.0, 0.4144], ["C", 0.1667, 0.3333, 0.4144], ["C", 0.3333, 0.6667, 0.4144], ["C", 0.3333, 0.1667, 0.4144], ["C", 0.5, 0.5, 0.4144], ["C", 0.6667, 0.8333, 0.4144], ["C", 0.5, 1.0, 0.4144], ["C", 0.6667, 0.3333, 0.4144], ["C", 0.8333, 0.6667, 0.4144], ["C", 0.8333, 0.1667, 0.4144], ["Si", 1.0, 0.5, 0.3736], ["Si", 0.1667, 0.8333, 0.3736], ["Si", 0.0, 0.0, 0.3736], ["Si", 0.1667, 0.3333, 0.3736], ["Si", 0.3333, 0.6667, 0.3736], ["Si", 0.3333, 0.1667, 0.3736], ["Si", 0.5, 0.5, 0.3736], ["Si", 0.6667, 0.8333, 0.3736], ["Si", 0.5, 1.0, 0.3736], ["Si", 0.6667, 0.3333, 0.3736], ["Si", 0.8333, 0.6667, 0.3736], ["Si", 0.8333, 0.1667, 0.3736], ["C", 0.1667, 0.6667, 0.36], ["C", 0.3333, 0.0, 0.36], ["C", 0.1667, 0.1667, 0.36], ["C", 0.3333, 0.5, 0.36], ["C", 0.5, 0.8333, 0.36], ["C", 0.5, 0.3333, 0.36], ["C", 0.6667, 0.6667, 0.36], ["C", 0.8333, 0.0, 0.36], ["C", 0.6667, 0.1667, 0.36], ["C", 0.8333, 0.5, 0.36], ["C", 0.0, 0.8333, 0.36], ["C", 0.0, 0.3333, 0.36], ["H", 0.1667, 0.6667, 0.337], ["H", 0.3333, 0.0, 0.337], ["H", 0.1667, 0.1667, 0.337], ["H", 0.3333, 0.5, 0.337], ["H", 0.5, 0.8333, 0.337], ["H", 0.5, 0.3333, 0.337], ["H", 0.6667, 0.6667, 0.337], ["H", 0.8333, 0.0, 0.337], ["H", 0.6667, 0.1667, 0.337], ["H", 0.8333, 0.5, 0.337], ["H", 0.0, 0.8333, 0.337], ["H", 0.0, 0.3333, 0.337], ["Si", 0.0008, 0.501, 0.9996], ["Si", 0.1669, 0.8368, 0.9988], ["Si", 0.9996, 0.0018, 0.9999], ["Si", 0.1679, 0.3333, 0.9975], ["Si", 0.3362, 0.6702, 0.9974], ["Si", 0.3312, 0.1662, 0.9971], ["Si", 0.5014, 0.5022, 0.0075], ["Si", 0.6642, 0.836, 0.9982], ["Si", 0.4996, 0.0053, 0.0001], ["Si", 0.6732, 0.3395, 0.9999], ["Si", 0.8357, 0.6719, 0.0003], ["Si", 0.8355, 0.1659, 0.9989], ["C", 0.1681, 0.6676, 0.0124], ["C", 0.3334, 0.0033, 0.0134], ["C", 0.1679, 0.1688, 0.0127], ["C", 0.3336, 0.5021, 0.0129], ["C", 0.4992, 0.8365, 0.0129], ["C", 0.5016, 0.3335, 0.0125], ["C", 0.6676, 0.6705, 0.0136], ["C", 0.832, 0.9997, 0.0133], ["C", 0.6699, 0.1708, 0.0128], ["C", 0.8362, 0.504, 0.0135], ["C", 0.0003, 0.836, 0.0138], ["C", 0.0013, 0.3343, 0.0126], ["Si", 0.1673, 0.6672, 0.0535], ["Si", 0.3328, 0.0003, 0.0538], ["Si", 0.1667, 0.1667, 0.0536], ["Si", 0.3324, 0.5004, 0.0545], ["Si", 0.4995, 0.8341, 0.0537], ["Si", 0.4999, 0.3321, 0.0546], ["Si", 0.6674, 0.6684, 0.0549], ["Si", 0.8331, 0.0002, 0.0539], ["Si", 0.6676, 0.1673, 0.054], ["Si", 0.8345, 0.5007, 0.0543], ["Si", 0.0006, 0.8341, 0.0541], ["Si", 0.0002, 0.3331, 0.0537], ["C", 0.1667, 0.5, 0.0677], ["C", 0.3333, 0.8333, 0.0677], ["C", 0.1667, 1.0, 0.0677], ["C", 0.3333, 0.3333, 0.0677], ["C", 0.5, 0.6667, 0.0677], ["C", 0.5, 0.1667, 0.0677], ["C", 0.6667, 0.5, 0.0677], ["C", 0.8333, 0.8333, 0.0677], ["C", 0.6667, 1.0, 0.0677], ["C", 0.8333, 0.3333, 0.0677], ["C", 0.0, 0.6667, 0.0677], ["C", 0.0, 0.1667, 0.0677], ["Si", 0.1667, 0.5, 0.1085], ["Si", 0.3333, 0.8333, 0.1085], ["Si", 0.1667, 1.0, 0.1085], ["Si", 0.3333, 0.3333, 0.1085], ["Si", 0.5, 0.6667, 0.1085], ["Si", 0.5, 0.1667, 0.1085], ["Si", 0.6667, 0.5, 0.1085], ["Si", 0.8333, 0.8333, 0.1085], ["Si", 0.6667, 1.0, 0.1085], ["Si", 0.8333, 0.3333, 0.1085], ["Si", 0.0, 0.6667, 0.1085], ["Si", 0.0, 0.1667, 0.1085], ["C", 0.1667, 0.6667, 0.1221], ["C", 0.3333, 0.0, 0.1221], ["C", 0.1667, 0.1667, 0.1221], ["C", 0.3333, 0.5, 0.1221], ["C", 0.5, 0.8333, 0.1221], ["C", 0.5, 0.3333, 0.1221], ["C", 0.6667, 0.6667, 0.1221], ["C", 0.8333, 0.0, 0.1221], ["C", 0.6667, 0.1667, 0.1221], ["C", 0.8333, 0.5, 0.1221], ["C", 0.0, 0.8333, 0.1221], ["C", 0.0, 0.3333, 0.1221], ["Si", 0.1667, 0.6667, 0.1628], ["Si", 0.3333, 0.0, 0.1628], ["Si", 0.1667, 0.1667, 0.1628], ["Si", 0.3333, 0.5, 0.1628], ["Si", 0.5, 0.8333, 0.1628], ["Si", 0.5, 0.3333, 0.1628], ["Si", 0.6667, 0.6667, 0.1628], ["Si", 0.8333, 0.0, 0.1628], ["Si", 0.6667, 0.1667, 0.1628], ["Si", 0.8333, 0.5, 0.1628], ["Si", 0.0, 0.8333, 0.1628], ["Si", 0.0, 0.3333, 0.1628], ["C", 1.0, 0.5, 0.1763], ["C", 0.1667, 0.8333, 0.1763], ["C", 0.0, 0.0, 0.1763], ["C", 0.1667, 0.3333, 0.1763], ["C", 0.3333, 0.6667, 0.1763], ["C", 0.3333, 0.1667, 0.1763], ["C", 0.5, 0.5, 0.1763], ["C", 0.6667, 0.8333, 0.1763], ["C", 0.5, 1.0, 0.1763], ["C", 0.6667, 0.3333, 0.1763], ["C", 0.8333, 0.6667, 0.1763], ["C", 0.8333, 0.1667, 0.1763], ["Si", 1.0, 0.5, 0.2171], ["Si", 0.1667, 0.8333, 0.2171], ["Si", 0.0, 0.0, 0.2171], ["Si", 0.1667, 0.3333, 0.2171], ["Si", 0.3333, 0.6667, 0.2171], ["Si", 0.3333, 0.1667, 0.2171], ["Si", 0.5, 0.5, 0.2171], ["Si", 0.6667, 0.8333, 0.2171], ["Si", 0.5, 1.0, 0.2171], ["Si", 0.6667, 0.3333, 0.2171], ["Si", 0.8333, 0.6667, 0.2171], ["Si", 0.8333, 0.1667, 0.2171], ["C", 0.1667, 0.6667, 0.2307], ["C", 0.3333, 0.0, 0.2307], ["C", 0.1667, 0.1667, 0.2307], ["C", 0.3333, 0.5, 0.2307], ["C", 0.5, 0.8333, 0.2307], ["C", 0.5, 0.3333, 0.2307], ["C", 0.6667, 0.6667, 0.2307], ["C", 0.8333, 0.0, 0.2307], ["C", 0.6667, 0.1667, 0.2307], ["C", 0.8333, 0.5, 0.2307], ["C", 0.0, 0.8333, 0.2307], ["C", 0.0, 0.3333, 0.2307], ["H", 0.1667, 0.6667, 0.2538], ["H", 0.3333, 0.0, 0.2538], ["H", 0.1667, 0.1667, 0.2538], ["H", 0.3333, 0.5, 0.2538], ["H", 0.5, 0.8333, 0.2538], ["H", 0.5, 0.3333, 0.2538], ["H", 0.6667, 0.6667, 0.2538], ["H", 0.8333, 0.0, 0.2538], ["H", 0.6667, 0.1667, 0.2538], ["H", 0.8333, 0.5, 0.2538], ["H", 0.0, 0.8333, 0.2538], ["H", 0.0, 0.3333, 0.2538], ["O", 0.9806, 0.6088, 0.852], ["O", 0.6946, 0.6321, 0.8547], ["O", 0.0809, 0.6431, 0.7962], ["Sc", 0.48, 0.2976, 0.7092], ["Sc", 0.1565, 0.6509, 0.8786], ["Sc", 0.9957, 0.4715, 0.823], ["N", 0.1607, 0.4992, 0.9105], ["N", 0.6478, 0.4806, 0.6839], ["Sc", 0.8359, 0.0386, 0.7094], ["O", 0.0007, 0.5061, 0.6269], ["N", 0.2855, 0.0135, 0.8062], ["O", 0.1974, 0.0209, 0.8944], ["Sc", 0.8214, 0.5094, 0.6589], ["Sc", 0.7508, 0.098, 0.8767], ["N", 0.5096, 0.3371, 0.8296], ["N", 0.3408, 0.6679, 0.9606], ["N", 0.5073, 0.0064, 0.6283], ["Sc", 0.8717, 0.6782, 0.8827], ["Zr", 0.7973, 0.8075, 0.83], ["N", 0.3361, 0.1657, 0.9603], ["O", 0.8979, 0.8684, 0.9082], ["O", 0.9824, 0.8535, 0.852], ["O", 0.1598, 0.9863, 0.6764], ["N", 0.6603, 0.8375, 0.9618], ["Sc", 0.5036, 0.8274, 0.6514], ["O", 0.7249, 0.8364, 0.728], ["O", 0.3198, 0.8243, 0.9088], ["Sc", 0.1552, 0.9962, 0.9403], ["Sc", 0.8326, 0.9968, 0.6464], ["Sc", 0.9901, 0.8247, 0.6551], ["O", 0.4947, 0.5018, 0.6259], ["O", 0.0043, 0.9942, 0.6263], ["O", 0.8402, 0.8524, 0.6759], ["Zr", 0.8178, 0.9751, 0.9353], ["N", 0.1758, 0.3441, 0.9611], ["O", 0.846, 0.1631, 0.9634], ["Sc", 0.6716, 0.1693, 0.653], ["Sc", 0.3391, 0.5055, 0.6557], ["Sc", 0.1007, 0.8051, 0.8232], ["N", 0.8319, 0.1704, 0.627], ["O", 0.6803, 0.3507, 0.9639], ["O", 0.9964, 0.0029, 0.9643], ["Sc", 0.8309, 0.534, 0.94], ["Zr", 0.115, 0.2745, 0.7586], ["Sc", 0.294, 0.2058, 0.8203], ["N", 0.8207, 0.9816, 0.8531], ["N", 0.0068, 0.8021, 0.7419], ["N", 0.3338, 0.1684, 0.6285], ["O", 0.8237, 0.6683, 0.9656], ["Zr", 0.8625, 0.8606, 0.7602], ["N", 0.5043, 0.1548, 0.6831], ["O", 0.346, 0.3298, 0.6781], ["O", 0.0061, 0.6506, 0.9104], ["Sc", 0.4259, 0.9489, 0.8191], ["Zr", 0.7733, 0.2599, 0.7653], ["O", 0.979, 0.0764, 0.7425], ["O", 0.9824, 0.1536, 0.6757], ["Sc", 0.9159, 0.1383, 0.8206], ["O", 0.344, 0.8471, 0.6794], ["N", 0.0114, 0.6626, 0.6822], ["O", 0.8443, 0.2662, 0.8422], ["O", 0.1174, 0.1921, 0.8428], ["Zr", 0.1747, 0.3703, 0.8785], ["Sc", 0.3293, 0.4946, 0.9354], ["O", 0.5916, 0.1201, 0.7929], ["Sc", 0.1742, 0.1724, 0.6558], ["Sc", 0.5402, 0.4174, 0.8772], ["Sc", 0.5053, 0.3495, 0.6488], ["Sc", 0.175, 0.6745, 0.6528], ["O", 0.5036, 0.2056, 0.8979], ["O", 0.8579, 0.3517, 0.6787], ["O", 0.2738, 0.1218, 0.7305], ["O", 0.1624, 0.505, 0.8486], ["O", 0.7744, 0.4177, 0.7969], ["Sc", 0.3796, 0.1041, 0.7651], ["Sc", 0.0103, 0.3254, 0.9384], ["Zr", 0.0145, 0.0274, 0.8787], ["O", 0.7093, 0.6262, 0.7703], ["O", 0.2983, 0.2927, 0.7815], ["O", 0.5542, 0.2975, 0.7525], ["Sc", 0.373, 0.9982, 0.8836], ["N", 0.1622, 0.8402, 0.9626], ["N", 0.9611, 0.2815, 0.7848], ["O", 0.9327, 0.7884, 0.7989], ["O", 0.713, 0.5087, 0.9049], ["O", 0.7188, 0.1191, 0.7316], ["O", 0.1637, 0.8333, 0.627], ["O", 0.507, 0.0229, 0.9645], ["O", 0.2744, 0.8306, 0.85], ["Sc", 0.6715, 0.6827, 0.6951], ["O", 0.6764, 0.3426, 0.6273], ["O", 0.1245, 0.4137, 0.7311], ["N", 0.3355, 0.666, 0.6284], ["O", 0.8443, 0.6644, 0.6272], ["O", 0.1589, 0.5026, 0.6756], ["Sc", 0.3451, 0.0103, 0.6522], ["O", 0.8155, 0.9516, 0.7954], ["Sc", 0.5144, 0.1938, 0.9409], ["Sc", 0.1696, 0.6817, 0.9407], ["Sc", 0.0041, 0.3298, 0.6495], ["Zr", 0.0089, 0.4899, 0.7069], ["O", 0.5489, 0.0641, 0.8519], ["Sc", 0.6498, 0.2564, 0.8289], ["Zr", 0.1796, 0.9098, 0.7165], ["O", 0.8804, 0.4526, 0.7423], ["O", 0.4996, 0.6723, 0.6786], ["O", 0.9899, 0.4962, 0.963], ["O", 0.3646, 0.9403, 0.7393], ["O", 0.6726, 0.9994, 0.6775], ["N", 0.9835, 0.1814, 0.9011], ["Sc", 0.5822, 0.4337, 0.7865], ["Sc", 0.918, 0.6203, 0.7709], ["N", 0.6609, 0.9898, 0.9119], ["Sc", 0.4993, 0.8641, 0.9397], ["Sc", 0.519, 0.002, 0.7079], ["N", 0.1735, 0.3316, 0.6289], ["O", 0.6648, 0.8362, 0.6249], ["N", 0.3694, 0.4229, 0.8938]]}, "structure_after_r2scan": {"lattice_angstrom": [[9.228, 5.328, 0.0], [-9.228, 5.328, 0.0], [0.0, 0.0, 46.392]], "sites_fractional": [["Si", 0.0, 0.4998, 0.5909], ["Si", 0.1667, 0.8326, 0.5906], ["Si", 0.0016, 0.9993, 0.5899], ["Si", 0.1682, 0.332, 0.5923], ["Si", 0.3328, 0.6645, 0.5916], ["Si", 0.3312, 0.1646, 0.5919], ["Si", 0.4978, 0.5009, 0.5903], ["Si", 0.6646, 0.8317, 0.5895], ["Si", 0.5005, 0.9999, 0.5916], ["Si", 0.6679, 0.3329, 0.5903], ["Si", 0.8331, 0.6647, 0.5912], ["Si", 0.8322, 0.1671, 0.5906], ["C", 0.1661, 0.6662, 0.5777], ["C", 0.3326, 0.9989, 0.5776], ["C", 0.1664, 0.1657, 0.5773], ["C", 0.3321, 0.4988, 0.5771], ["C", 0.4988, 0.8324, 0.5771], ["C", 0.5003, 0.3331, 0.578], ["C", 0.6673, 0.6656, 0.5775], ["C", 0.834, 0.9994, 0.5773], ["C", 0.666, 0.1669, 0.577], ["C", 0.8335, 0.4995, 0.5775], ["C", 0.9994, 0.8315, 0.5776], ["C", 0.0013, 0.334, 0.5778], ["Si", 0.1668, 0.6665, 0.5367], ["Si", 0.3331, 0.9997, 0.5368], ["Si", 0.1667, 0.1667, 0.5367], ["Si", 0.3327, 0.4996, 0.5366], ["Si", 0.4993, 0.833, 0.5366], ["Si", 0.4997, 0.3328, 0.5368], ["Si", 0.6667, 0.6662, 0.5365], ["Si", 0.8336, 0.0002, 0.5365], ["Si", 0.6663, 0.1666, 0.5365], ["Si", 0.8333, 0.4997, 0.5365], ["Si", 0.9999, 0.8329, 0.5365], ["Si", 0.0006, 0.3337, 0.5369], ["C", 0.1667, 0.5, 0.523], ["C", 0.3333, 0.8333, 0.523], ["C", 0.1667, 1.0, 0.523], ["C", 0.3333, 0.3333, 0.523], ["C", 0.5, 0.6667, 0.523], ["C", 0.5, 0.1667, 0.523], ["C", 0.6667, 0.5, 0.523], ["C", 0.8333, 0.8333, 0.523], ["C", 0.6667, 1.0, 0.523], ["C", 0.8333, 0.3333, 0.523], ["C", 0.0, 0.6667, 0.523], ["C", 0.0, 0.1667, 0.523], ["Si", 0.1667, 0.5, 0.4822], ["Si", 0.3333, 0.8333, 0.4822], ["Si", 0.1667, 1.0, 0.4822], ["Si", 0.3333, 0.3333, 0.4822], ["Si", 0.5, 0.6667, 0.4822], ["Si", 0.5, 0.1667, 0.4822], ["Si", 0.6667, 0.5, 0.4822], ["Si", 0.8333, 0.8333, 0.4822], ["Si", 0.6667, 1.0, 0.4822], ["Si", 0.8333, 0.3333, 0.4822], ["Si", 0.0, 0.6667, 0.4822], ["Si", 0.0, 0.1667, 0.4822], ["C", 0.1667, 0.6667, 0.4686], ["C", 0.3333, 0.0, 0.4686], ["C", 0.1667, 0.1667, 0.4686], ["C", 0.3333, 0.5, 0.4686], ["C", 0.5, 0.8333, 0.4686], ["C", 0.5, 0.3333, 0.4686], ["C", 0.6667, 0.6667, 0.4686], ["C", 0.8333, 0.0, 0.4686], ["C", 0.6667, 0.1667, 0.4686], ["C", 0.8333, 0.5, 0.4686], ["C", 0.0, 0.8333, 0.4686], ["C", 0.0, 0.3333, 0.4686], ["Si", 0.1667, 0.6667, 0.4279], ["Si", 0.3333, 0.0, 0.4279], ["Si", 0.1667, 0.1667, 0.4279], ["Si", 0.3333, 0.5, 0.4279], ["Si", 0.5, 0.8333, 0.4279], ["Si", 0.5, 0.3333, 0.4279], ["Si", 0.6667, 0.6667, 0.4279], ["Si", 0.8333, 0.0, 0.4279], ["Si", 0.6667, 0.1667, 0.4279], ["Si", 0.8333, 0.5, 0.4279], ["Si", 0.0, 0.8333, 0.4279], ["Si", 0.0, 0.3333, 0.4279], ["C", 1.0, 0.5, 0.4144], ["C", 0.1667, 0.8333, 0.4144], ["C", 0.0, 0.0, 0.4144], ["C", 0.1667, 0.3333, 0.4144], ["C", 0.3333, 0.6667, 0.4144], ["C", 0.3333, 0.1667, 0.4144], ["C", 0.5, 0.5, 0.4144], ["C", 0.6667, 0.8333, 0.4144], ["C", 0.5, 1.0, 0.4144], ["C", 0.6667, 0.3333, 0.4144], ["C", 0.8333, 0.6667, 0.4144], ["C", 0.8333, 0.1667, 0.4144], ["Si", 1.0, 0.5, 0.3736], ["Si", 0.1667, 0.8333, 0.3736], ["Si", 0.0, 0.0, 0.3736], ["Si", 0.1667, 0.3333, 0.3736], ["Si", 0.3333, 0.6667, 0.3736], ["Si", 0.3333, 0.1667, 0.3736], ["Si", 0.5, 0.5, 0.3736], ["Si", 0.6667, 0.8333, 0.3736], ["Si", 0.5, 1.0, 0.3736], ["Si", 0.6667, 0.3333, 0.3736], ["Si", 0.8333, 0.6667, 0.3736], ["Si", 0.8333, 0.1667, 0.3736], ["C", 0.1667, 0.6667, 0.36], ["C", 0.3333, 0.0, 0.36], ["C", 0.1667, 0.1667, 0.36], ["C", 0.3333, 0.5, 0.36], ["C", 0.5, 0.8333, 0.36], ["C", 0.5, 0.3333, 0.36], ["C", 0.6667, 0.6667, 0.36], ["C", 0.8333, 0.0, 0.36], ["C", 0.6667, 0.1667, 0.36], ["C", 0.8333, 0.5, 0.36], ["C", 0.0, 0.8333, 0.36], ["C", 0.0, 0.3333, 0.36], ["H", 0.1667, 0.6667, 0.337], ["H", 0.3333, 0.0, 0.337], ["H", 0.1667, 0.1667, 0.337], ["H", 0.3333, 0.5, 0.337], ["H", 0.5, 0.8333, 0.337], ["H", 0.5, 0.3333, 0.337], ["H", 0.6667, 0.6667, 0.337], ["H", 0.8333, 0.0, 0.337], ["H", 0.6667, 0.1667, 0.337], ["H", 0.8333, 0.5, 0.337], ["H", 0.0, 0.8333, 0.337], ["H", 0.0, 0.3333, 0.337], ["Si", 0.999, 0.4983, 0.9998], ["Si", 0.1655, 0.8347, 0.9988], ["Si", 0.9986, 0.9998, 0.0001], ["Si", 0.1666, 0.3309, 0.9978], ["Si", 0.335, 0.6676, 0.9976], ["Si", 0.3297, 0.1638, 0.9974], ["Si", 0.5005, 0.5003, 0.0077], ["Si", 0.6627, 0.8336, 0.9987], ["Si", 0.4983, 0.0031, 0.0002], ["Si", 0.6711, 0.3368, 0.0003], ["Si", 0.8336, 0.6695, 0.0006], ["Si", 0.8338, 0.1635, 0.9991], ["C", 0.1665, 0.6653, 0.0123], ["C", 0.3324, 0.0011, 0.0135], ["C", 0.1666, 0.1667, 0.0129], ["C", 0.3325, 0.4997, 0.013], ["C", 0.4979, 0.8347, 0.013], ["C", 0.5001, 0.3317, 0.0127], ["C", 0.6662, 0.6685, 0.014], ["C", 0.8315, 0.9982, 0.0135], ["C", 0.6685, 0.1685, 0.0129], ["C", 0.8348, 0.502, 0.0136], ["C", 0.9992, 0.8342, 0.0138], ["C", 0.9998, 0.3323, 0.0127], ["Si", 0.167, 0.6669, 0.0534], ["Si", 0.3323, 0.9997, 0.0538], ["Si", 0.1664, 0.1662, 0.0536], ["Si", 0.3324, 0.5, 0.0546], ["Si", 0.4991, 0.8338, 0.0537], ["Si", 0.4995, 0.3319, 0.0547], ["Si", 0.6671, 0.668, 0.0551], ["Si", 0.8328, 0.9999, 0.0539], ["Si", 0.6676, 0.1669, 0.0539], ["Si", 0.8343, 0.5003, 0.0543], ["Si", 0.0003, 0.8336, 0.0541], ["Si", 0.9998, 0.3326, 0.0536], ["C", 0.1667, 0.5, 0.0677], ["C", 0.3333, 0.8333, 0.0677], ["C", 0.1667, 1.0, 0.0677], ["C", 0.3333, 0.3333, 0.0677], ["C", 0.5, 0.6667, 0.0677], ["C", 0.5, 0.1667, 0.0677], ["C", 0.6667, 0.5, 0.0677], ["C", 0.8333, 0.8333, 0.0677], ["C", 0.6667, 1.0, 0.0677], ["C", 0.8333, 0.3333, 0.0677], ["C", 0.0, 0.6667, 0.0677], ["C", 0.0, 0.1667, 0.0677], ["Si", 0.1667, 0.5, 0.1085], ["Si", 0.3333, 0.8333, 0.1085], ["Si", 0.1667, 1.0, 0.1085], ["Si", 0.3333, 0.3333, 0.1085], ["Si", 0.5, 0.6667, 0.1085], ["Si", 0.5, 0.1667, 0.1085], ["Si", 0.6667, 0.5, 0.1085], ["Si", 0.8333, 0.8333, 0.1085], ["Si", 0.6667, 1.0, 0.1085], ["Si", 0.8333, 0.3333, 0.1085], ["Si", 0.0, 0.6667, 0.1085], ["Si", 0.0, 0.1667, 0.1085], ["C", 0.1667, 0.6667, 0.1221], ["C", 0.3333, 0.0, 0.1221], ["C", 0.1667, 0.1667, 0.1221], ["C", 0.3333, 0.5, 0.1221], ["C", 0.5, 0.8333, 0.1221], ["C", 0.5, 0.3333, 0.1221], ["C", 0.6667, 0.6667, 0.1221], ["C", 0.8333, 0.0, 0.1221], ["C", 0.6667, 0.1667, 0.1221], ["C", 0.8333, 0.5, 0.1221], ["C", 0.0, 0.8333, 0.1221], ["C", 0.0, 0.3333, 0.1221], ["Si", 0.1667, 0.6667, 0.1628], ["Si", 0.3333, 0.0, 0.1628], ["Si", 0.1667, 0.1667, 0.1628], ["Si", 0.3333, 0.5, 0.1628], ["Si", 0.5, 0.8333, 0.1628], ["Si", 0.5, 0.3333, 0.1628], ["Si", 0.6667, 0.6667, 0.1628], ["Si", 0.8333, 0.0, 0.1628], ["Si", 0.6667, 0.1667, 0.1628], ["Si", 0.8333, 0.5, 0.1628], ["Si", 0.0, 0.8333, 0.1628], ["Si", 0.0, 0.3333, 0.1628], ["C", 1.0, 0.5, 0.1763], ["C", 0.1667, 0.8333, 0.1763], ["C", 0.0, 0.0, 0.1763], ["C", 0.1667, 0.3333, 0.1763], ["C", 0.3333, 0.6667, 0.1763], ["C", 0.3333, 0.1667, 0.1763], ["C", 0.5, 0.5, 0.1763], ["C", 0.6667, 0.8333, 0.1763], ["C", 0.5, 1.0, 0.1763], ["C", 0.6667, 0.3333, 0.1763], ["C", 0.8333, 0.6667, 0.1763], ["C", 0.8333, 0.1667, 0.1763], ["Si", 1.0, 0.5, 0.2171], ["Si", 0.1667, 0.8333, 0.2171], ["Si", 0.0, 0.0, 0.2171], ["Si", 0.1667, 0.3333, 0.2171], ["Si", 0.3333, 0.6667, 0.2171], ["Si", 0.3333, 0.1667, 0.2171], ["Si", 0.5, 0.5, 0.2171], ["Si", 0.6667, 0.8333, 0.2171], ["Si", 0.5, 1.0, 0.2171], ["Si", 0.6667, 0.3333, 0.2171], ["Si", 0.8333, 0.6667, 0.2171], ["Si", 0.8333, 0.1667, 0.2171], ["C", 0.1667, 0.6667, 0.2307], ["C", 0.3333, 0.0, 0.2307], ["C", 0.1667, 0.1667, 0.2307], ["C", 0.3333, 0.5, 0.2307], ["C", 0.5, 0.8333, 0.2307], ["C", 0.5, 0.3333, 0.2307], ["C", 0.6667, 0.6667, 0.2307], ["C", 0.8333, 0.0, 0.2307], ["C", 0.6667, 0.1667, 0.2307], ["C", 0.8333, 0.5, 0.2307], ["C", 0.0, 0.8333, 0.2307], ["C", 0.0, 0.3333, 0.2307], ["H", 0.1667, 0.6667, 0.2538], ["H", 0.3333, 0.0, 0.2538], ["H", 0.1667, 0.1667, 0.2538], ["H", 0.3333, 0.5, 0.2538], ["H", 0.5, 0.8333, 0.2538], ["H", 0.5, 0.3333, 0.2538], ["H", 0.6667, 0.6667, 0.2538], ["H", 0.8333, 0.0, 0.2538], ["H", 0.6667, 0.1667, 0.2538], ["H", 0.8333, 0.5, 0.2538], ["H", 0.0, 0.8333, 0.2538], ["H", 0.0, 0.3333, 0.2538], ["O", 0.9738, 0.5954, 0.8526], ["O", 0.6841, 0.6173, 0.8567], ["O", 0.0663, 0.6306, 0.7962], ["Sc", 0.4947, 0.3083, 0.7078], ["Sc", 0.1526, 0.6426, 0.8786], ["Sc", 0.9934, 0.4606, 0.8234], ["N", 0.1569, 0.4905, 0.9108], ["N", 0.6481, 0.4767, 0.6835], ["Sc", 0.8192, 0.0263, 0.7099], ["O", 0.9979, 0.5026, 0.6271], ["N", 0.2725, 0.003, 0.8065], ["O", 0.1948, 0.0152, 0.8942], ["Sc", 0.8212, 0.5056, 0.658], ["Sc", 0.7464, 0.0885, 0.8774], ["N", 0.5008, 0.3214, 0.8315], ["N", 0.3389, 0.6623, 0.9608], ["N", 0.504, 0.0041, 0.6283], ["Sc", 0.8658, 0.6647, 0.8832], ["Zr", 0.7836, 0.7914, 0.8315], ["N", 0.3352, 0.1631, 0.9605], ["O", 0.8966, 0.8604, 0.9094], ["O", 0.9723, 0.8394, 0.853], ["O", 0.1541, 0.9822, 0.6769], ["N", 0.6561, 0.8319, 0.9624], ["Sc", 0.5011, 0.8242, 0.6508], ["O", 0.6994, 0.8196, 0.7276], ["O", 0.3168, 0.8161, 0.909], ["Sc", 0.1527, 0.9934, 0.9403], ["Sc", 0.8299, 0.9941, 0.6469], ["Sc", 0.9871, 0.8215, 0.6545], ["O", 0.4928, 0.5003, 0.6258], ["O", 0.0007, 0.9914, 0.6264], ["O", 0.8386, 0.8502, 0.6764], ["Zr", 0.814, 0.9657, 0.9361], ["N", 0.1736, 0.3405, 0.9613], ["O", 0.8428, 0.1579, 0.9636], ["Sc", 0.667, 0.1649, 0.6532], ["Sc", 0.3363, 0.5024, 0.6558], ["Sc", 0.0891, 0.7934, 0.8232], ["N", 0.8286, 0.1672, 0.6273], ["O", 0.6765, 0.3465, 0.9644], ["O", 0.9966, 0.0003, 0.9646], ["Sc", 0.8295, 0.5298, 0.9411], ["Zr", 0.1083, 0.2458, 0.7571], ["Sc", 0.2855, 0.1936, 0.8227], ["N", 0.8122, 0.9687, 0.8545], ["N", 0.9688, 0.7787, 0.7423], ["N", 0.3282, 0.164, 0.6288], ["O", 0.8191, 0.6646, 0.9659], ["Zr", 0.8262, 0.836, 0.7616], ["N", 0.4994, 0.151, 0.6831], ["O", 0.3465, 0.3266, 0.6783], ["O", 0.0028, 0.6419, 0.9107], ["Sc", 0.4184, 0.9428, 0.8187], ["Zr", 0.7689, 0.2452, 0.7658], ["O", 0.9447, 0.0521, 0.7444], ["O", 0.9765, 0.149, 0.6761], ["Sc", 0.9034, 0.1226, 0.8209], ["O", 0.3458, 0.8417, 0.6778], ["N", 0.0064, 0.6577, 0.6822], ["O", 0.8395, 0.2565, 0.8426], ["O", 0.1063, 0.1801, 0.8434], ["Zr", 0.1669, 0.3595, 0.8789], ["Sc", 0.3256, 0.4873, 0.9352], ["O", 0.5883, 0.1092, 0.7939], ["Sc", 0.1703, 0.1691, 0.6568], ["Sc", 0.5343, 0.4046, 0.8781], ["Sc", 0.5004, 0.3456, 0.6476], ["Sc", 0.1733, 0.6709, 0.6534], ["O", 0.5015, 0.1946, 0.8982], ["O", 0.8534, 0.3471, 0.6788], ["O", 0.2132, 0.1065, 0.7359], ["O", 0.1602, 0.4975, 0.8488], ["O", 0.7598, 0.4018, 0.7965], ["Sc", 0.3502, 0.1013, 0.765], ["Sc", 0.0061, 0.3175, 0.9389], ["Zr", 0.0081, 0.0164, 0.8793], ["O", 0.6823, 0.6095, 0.7732], ["O", 0.3008, 0.2807, 0.7834], ["O", 0.533, 0.2853, 0.7517], ["Sc", 0.3682, 0.9885, 0.8834], ["N", 0.1595, 0.8365, 0.9625], ["N", 0.9558, 0.2639, 0.7851], ["O", 0.9167, 0.7743, 0.8], ["O", 0.7084, 0.4951, 0.9061], ["O", 0.7001, 0.105, 0.7319], ["O", 0.1609, 0.83, 0.6272], ["O", 0.5053, 0.0193, 0.9645], ["O", 0.2664, 0.8221, 0.8499], ["Sc", 0.6684, 0.6794, 0.6943], ["O", 0.6735, 0.3391, 0.6272], ["O", 0.1038, 0.3788, 0.7302], ["N", 0.3308, 0.6607, 0.6284], ["O", 0.8418, 0.6615, 0.627], ["O", 0.1562, 0.4984, 0.6764], ["Sc", 0.3397, 0.005, 0.6523], ["O", 0.7881, 0.9295, 0.7973], ["Sc", 0.5132, 0.1903, 0.9411], ["Sc", 0.1674, 0.677, 0.941], ["Sc", 0.0011, 0.3258, 0.6496], ["Zr", 0.0019, 0.4799, 0.7072], ["O", 0.5416, 0.052, 0.8521], ["Sc", 0.6454, 0.2451, 0.8291], ["Zr", 0.1424, 0.9041, 0.7187], ["O", 0.8756, 0.4406, 0.743], ["O", 0.4972, 0.6684, 0.6779], ["O", 0.9872, 0.4916, 0.9632], ["O", 0.3343, 0.9414, 0.7372], ["O", 0.665, 0.9944, 0.6773], ["N", 0.9773, 0.1723, 0.9018], ["Sc", 0.5598, 0.4131, 0.7875], ["Sc", 0.8975, 0.6031, 0.772], ["N", 0.6574, 0.9769, 0.9123], ["Sc", 0.4959, 0.8585, 0.9401], ["Sc", 0.5009, 0.9929, 0.7078], ["N", 0.1709, 0.3278, 0.6293], ["O", 0.6645, 0.8334, 0.6249], ["N", 0.3606, 0.407, 0.8941]]}, "definitions": "The barrier for holes is the channel's valence edge less the insulator's, and that for electrons is the insulator's conduction edge less the channel's. By our own rule, the glass's valence edge passes over one filled level for every 20 anions, which in oxides usually puts it 0.2 to 0.7 eV under the highest, and with nitrogen can put it further. Its conduction edge passes over up to as many empty levels that are spread over fewer than ten atoms.", "run_times": ["r²SCAN and HSE06 on the channel's crystal (8 atoms): 8 s on 16 vCPUs (Intel Xeon).", "melt, quench and vibrations of the glass with PET-MAD, 6 runs (108 atoms): 1,032 to 2,112 s each on 4 vCPUs (AMD EPYC, Intel Xeon).", "r²SCAN relaxation of the glass in the DFT code, 6 runs (108 atoms): 153 to 685 s each on 16 vCPUs (Intel Xeon).", "levels of the glass in the DFT code, once with HSE06 and twice with dielectric-dependent PBE0, 6 runs (108 atoms): 438 to 894 s each on 16 vCPUs (Intel Xeon).", "melt and quench of the insulator on the channel with PET-MAD, 10 runs (286 atoms): 1,206 to 2,056 s each on 16 vCPUs (AMD EPYC, Intel Xeon).", "r²SCAN relaxation of the stack in the DFT code, 10 runs (382 atoms): 222 to 568 s each on 16 vCPUs (Intel Xeon)."]}